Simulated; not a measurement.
{"formula": "LaFe3", "space_group": "R-3m", "property": "magnetic moments under pressure", "method": {"name": "r²SCAN, from cells of slightly less and more volume with the shape and atoms relaxed, at 0 K", "program": "dft", "known_error": "In our tests of r²SCAN on three strongly magnetic metals, the net moment's fall with pressure was within 12% of the measured one in two of them, but three times too small in YFe₂, and in 29 crystals whose d ln m/d ln V was 1 or more, another meta-GGA found no magnetic order in half, and typically differed by a factor of two in the rest."}, "notes": ["The remaining notes are on the crystal's structure and ground state.", "r²SCAN puts the magnetic metals Cr, Fe and Co too low in energy beside many of their compounds, so one that has been made can seem unstable, most of all where that element is among its competing phases.", "r²SCAN can give a metal moments that are too large, or that the real one lacks, and can choose the wrong order."], "values": {"log_moment_slope_with_log_volume": 0.73, "hydrostatic_bulk_modulus_GPa": 79.8}, "structure": {"cell": {"a": 5.288, "c": 25.091}, "sites": [["La", "3a", 0, 0, 0], ["La", "6c", 0, 0, 0.1418], ["Fe", "3b", 0, 0, 0.5], ["Fe", "6c", 0, 0, 0.3323], ["Fe", "18h", 0.1621, 0.8379, 0.4129]], "relaxed_in": "r²SCAN", "starting_structure": "a calculated one from the Alexandria database"}, "ground_state": {"method": "r²SCAN", "program": "dft", "energy_above_hull_meV_per_atom": 160, "magnetic_order": "ferromagnetic"}, "notes_on_the_results": {"notes": ["With 2% less and more volume (steps of 0.02 in ln V), and the shape and atoms relaxed, in the same magnetic order, the pressure changes by +1.68 and −1.51 GPa, which is a bulk modulus of 79.8 GPa. Each 1% of volume changes a by 0.40% and c by 0.20%.", "The integral of the spin density's size, which is 2.41 μB per atom, changes by −1.48% when squeezed and by +1.43% when stretched, so d ln m/d ln V is 0.73. The net moment changes by −0.073 and +0.074 μB per formula unit."]}, "run_times": {"this_property": ["r²SCAN relaxation in a fixed cell, 5 runs (12 atoms, 500 k-points, spin-polarised): from 12 s (1 step) to 67 s (3 steps) on 16 vCPUs, summing to 3.7 min."]}}